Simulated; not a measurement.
{"formula": "Lu2Ta2O7", "space_group": "Fd-3m", "property": "band gap", "method": {"name": "HSE06, without phonons or spin–orbit coupling, but for the values that name the coupling", "program": "dft", "known_error": "In our tests HSE06 closed several narrow gaps, of up to 0.3 eV, and an optical one of 0.75 eV. A zero can also be false where the real crystal has a lower symmetry."}, "notes": ["The calculation keeps the crystal's symmetry, so it could miss a gap that needs orbitals or charges to order, or atoms to pair."], "caution": "The crystal's structure or ground state is in some doubt; see the notes after the results.", "values": {"band_gap_eV": 0.0, "band_gap_with_spin_orbit_eV": 0.0}, "structure": {"origin_choice": 2, "cell": {"a": 10.146}, "sites": [["Lu", "16c", 0, 0, 0], ["Ta", "16d", 0.5, 0.5, 0.5], ["O", "8a", 0.125, 0.125, 0.125], ["O", "48f", 0.4015, 0.125, 0.125]], "relaxed_in": "r²SCAN", "starting_structure": "a guess, made by putting other elements into another crystal's structure, and relaxing or resizing it with learned potentials"}, "ground_state": {"method": "r²SCAN", "program": "dft", "energy_above_hull_meV_per_atom": 126, "band_gap_eV": 0.0, "band_gap_with_spin_orbit_eV": 0.0, "magnetic_order": "none"}, "notes_on_the_results": {"notes": ["The bands touch, cross or nearly do, so any gap is under 0.05 eV.", "The band edges aren't followed once the gap has closed, so how far the bands overlap or have crossed is unknown.", "When HSE06 is made self-consistent with spin–orbit coupling, any gap is still under 0.05 eV.", "The remaining notes are on the crystal's structure and ground state.", "The ground state's bands, in r²SCAN, touch or overlap only slightly, and that functional can close a real gap."]}, "run_times": {"this_property": ["HSE06 single point with band energies (22 atoms, 4×4×4 k-mesh, bands at 3 k-points): 4.3 min on 16 vCPUs (Intel Xeon).", "HSE06 single point (22 atoms, 4×4×4 k-mesh): 29 s on 16 vCPUs (AMD EPYC).", "HSE06+SOC single point with band energies (22 atoms, 4×4×4 k-mesh, bands at 2 k-points): 5.9 min on 32 vCPUs (AMD EPYC).", "Together these used 4.4 vCPU-hours."]}}